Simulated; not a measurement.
{"formula": "C24H26N4O6S2", "space_group": "P-1", "property": "spin–orbit splittings at the band edges", "method": {"name": "r²SCAN with spin–orbit coupling", "program": "dft", "known_error": "In our tests on 11 semiconductors with no atom heavier than tellurium, r²SCAN's split-off energies were typically 5% under the measured ones (in Carrier and Wei, arXiv:cond-mat/0403409), while its gaps are usually too narrow, and its spin splittings have had only one test against measurement (Sakano et al., arXiv:1205.3005)."}, "notes": ["The bands, and so the gap, were made self-consistent with spin–orbit coupling, with no atom moved.", "The crystal has an inversion, which with time reversal keeps every level twofold, so no band's spins are split.", "Coordinates of k are in the reciprocal axes of the conventional cell.", "The remaining notes are on the crystal's structure and ground state.", "In a crystal of molecules, the gap in r²SCAN+rVV10 was typically 35 to 45% narrower than by G₀W₀ in our tests."], "values": {"r²SCAN_gap_without_the_coupling_eV": 2.01, "r²SCAN_gap_with_the_coupling_eV": 2.01, "valence_top_at": "zone-boundary point k = (0, 0.5, 0)", "conduction_bottom_at": "Γ", "valence_spin_splitting_meV": 0, "valence_spin_splitting_coefficient_α_eV_Å": 0, "conduction_spin_splitting_meV": 0, "conduction_spin_splitting_coefficient_α_eV_Å": 0}, "structure": {"cell": {"a": 6.658, "b": 7.345, "c": 12.322, "alpha": 96.37, "beta": 103.19, "gamma": 98.48}, "sites": [["C", "2i", 0.013, 0.4194, 0.028], ["C", "2i", 0.0954, 0.106, 0.132], ["C", "2i", 0.0896, 0.8216, 0.8668], ["C", "2i", 0.1285, 0.6682, 0.9172], ["C", "2i", 0.1642, 0.1642, 0.4551], ["C", "2i", 0.2115, 0.4684, 0.3804], ["C", "2i", 0.2313, 0.1978, 0.0759], ["C", "2i", 0.284, 0.3044, 0.403], ["C", "2i", 0.3165, 0.5966, 0.3286], ["C", "2i", 0.4271, 0.6014, 0.6798], ["C", "2i", 0.4676, 0.2728, 0.3733], ["C", "2i", 0.4965, 0.5608, 0.2976], ["H", "2i", 0.0352, 0.8844, 0.2144], ["H", "2i", 0.0248, 0.0855, 0.3929], ["H", "2i", 0.0708, 0.498, 0.4039], ["H", "2i", 0.1107, 0.2307, 0.5244], ["H", "2i", 0.2008, 0.8892, 0.8251], ["H", "2i", 0.2863, 0.9253, 0.1905], ["H", "2i", 0.2591, 0.7243, 0.3141], ["H", "2i", 0.27, 0.6146, 0.9139], ["H", "2i", 0.2593, 0.0641, 0.4878], ["H", "2i", 0.2913, 0.3932, -0.0174], ["H", "2i", 0.2845, 0.6273, 0.7023], ["H", "2i", 0.3746, 0.1523, 0.0666], ["H", "2i", 0.4724, 0.8534, 0.6098], ["O", "2i", 0.1532, 0.2869, 0.7405], ["O", "2i", 0.4625, 0.3669, 0.8976], ["O", "2i", 0.4343, 0.1036, 0.7536], ["N", "2i", 0.139, 0.9553, 0.1781], ["N", "2i", 0.1854, 0.3441, 0.027], ["S", "2i", 0.3778, 0.2862, 0.7775]], "relaxed_in": "r²SCAN+rVV10", "starting_structure": "a measured one from the Crystallography Open Database"}, "ground_state": {"method": "r²SCAN+rVV10", "program": "dft", "energy_above_hull_meV_per_atom": 179, "magnetic_order": "none"}, "notes_on_the_results": {"notes": ["Without the coupling, neither edge is a threefold level that lies clear of the other bands, so no split-off energy is given.", "The remaining notes are on the crystal's structure and ground state.", "Its volume ends 7% smaller than in the measured structure from which it began. The calculation leaves out thermal and zero-point expansion."]}, "run_times": {"this_property": ["r²SCAN single point, 2 runs (62 atoms): 6 s (18 k-points) and 16 s (80 k-points) on 16 vCPUs (AMD EPYC).", "r²SCAN single point with band energies, 2 runs (62 atoms, 18 k-points): 11 s (bands at 30 k-points) and 21 s (bands at 103 k-points) on 16 vCPUs (AMD EPYC).", "r²SCAN+SOC single point with band energies (62 atoms, 18 k-points, with a search for the band edges over many further k-points): 17 s on 16 vCPUs (AMD EPYC).", "Together these used 19 vCPU-minutes."]}}